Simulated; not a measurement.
{"formula": "Sc2AuAl3", "space_group": "R-3m", "property": "orbital make-up of the electronic states", "method": {"name": "r²SCAN, with Löwdin's projections of the states", "program": "our DFT code", "known_error": "In our tests on 61 crystals, our DFT code and VASP agreed within 0.05 eV on a centre and 1 point on a share nine times in ten, but another choice of orbitals often changes a share by 10 to 60% of itself, and typically moves a centre by 0.1 eV, or by 0.3 for an early metal's d and 0.7 for a metal's p."}, "notes": ["Our DFT code projects the states on free atoms' orbitals, made orthogonal by Löwdin's method, and our own script averages over energy, so counts and shares are approximate.", "A shell's centre is the mean energy of the middle 80% of its filled states, over all its element's atoms, and its marks are the means around their 10% and 90% points. Its count includes its share of the bonds, so a formally empty shell has one too.", "Energies are from the Fermi level, and states are counted down to −12 eV, or −17 for Sc 3d and Al 3p. A shell may have gaps between its marks, so its centre is a mean and needn't be a level. Weight in a distant band can pull a mark far out, and the centre too.", "Densities of states are of both spins, and are converged to about 5%, except beside narrow peaks and in dips. Those at the Fermi level are averaged over about 0.1 eV, so beside a steep edge they take in its tail.", "The rest of the states lies in shells that aren't named, such as most elements' outer s, or in no orbital, as between the atoms. Most metals' empty p shells aren't projected on, so their neighbours' counts and shares take in part of that weight.", "The d shell of Sc is wide enough to take in part of the neighbours' states, so its weight in the filled states and at the Fermi level can be too high.", "These states are calculated without spin–orbit coupling, which would split Au 5d."], "caution": "The crystal's structure or ground state is in some doubt; see the notes after the results.", "structure": {"cell": {"a": 5.366, "c": 12.899}, "sites": [["Sc", "6c", 0, 0, 0.3758], ["Au", "3a", 0, 0, 0], ["Al", "9d", 0.5, 0, 0.5]], "relaxed_in": "r²SCAN", "starting_structure": "a calculated one from the Alexandria database"}, "values": {"filled_shells": {"Sc 3d": {"electrons_per_atom": 1.9, "centre_eV": -1.5, "lower_mark_eV": -5.2, "upper_mark_eV": -0.2}, "Au 5d": {"electrons_per_atom": 9.5, "centre_eV": -5.89, "lower_mark_eV": -6.7, "upper_mark_eV": -4.4}, "Al 3p": {"electrons_per_atom": 2.5, "centre_eV": -3.43, "lower_mark_eV": -7.6, "upper_mark_eV": -0.8}}, "states_at_the_fermi_level_per_eV_per_atom": 0.61, "mean_states_per_eV_per_atom_in_ranges_from_the_fermi_level": {"−1.5 to 0 eV": 0.53, "−0.3 to 0 eV": 0.66, "0 to 0.3 eV": 0.58, "0 to 1.5 eV": 0.53}, "shares_at_the_fermi_level_percent": {"Sc 3d": 61, "Al 3p": 21, "Au 5d": 3, "the rest": 15}, "states_at_the_fermi_level_per_eV_per_atom_of_its_element": {"Sc 3d": 1.11, "Au 5d": 0.12, "Al 3p": 0.26}}, "ground_state": {"method": "r²SCAN", "program": "our DFT code", "energy_above_hull_meV_per_atom": 19, "magnetic_order": "ferromagnetic", "kind_of_order_is_decided_in_this_method": false}, "notes_on_the_results": {"notes": ["Within 1.5 eV of the Fermi level the density of states, per eV and atom and averaged over about 0.1 eV, is highest (0.68) at +0.55 eV. It stays above half of that from −2.98 to +1.08 eV, which reaches beyond those 1.5 eV. Within 1.5 eV of the Fermi level it is lowest (0.32) at +1.15 eV.", "The remaining notes are on the crystal's structure and ground state.", "The magnetic order is undecided, since the lowest states are too close to rank with confidence. DFT often gives a metal weak moments that the real one lacks, so this one's may not be real."]}, "run_times": {"this_property": ["Our DFT code, r²SCAN single point with density of states (12 atoms, 8×8×8 k-mesh, 14×14×14 k-mesh for the density of states, spin-polarised): 51 s on 16 vCPUs (AMD EPYC)."]}}